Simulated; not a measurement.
{"formula": "Ba2SnO4", "space_group": "I4/mmm", "property": "spin–orbit splittings at the band edges", "method": {"name": "r²SCAN with spin–orbit coupling", "program": "dft", "known_error": "In our tests on 11 semiconductors with no atom heavier than tellurium, r²SCAN's split-off energies were typically 5% under the measured ones (in Carrier and Wei, arXiv:cond-mat/0403409), while its gaps are usually too narrow, and its spin splittings have had only one test against measurement (Sakano et al., arXiv:1205.3005)."}, "notes": ["The bands, and so the gap, were made self-consistent with spin–orbit coupling, with no atom moved.", "The crystal has an inversion, which with time reversal keeps every level twofold, so no band's spins are split.", "Coordinates of k are in the reciprocal axes of the conventional cell.", "The remaining notes are on the crystal's structure and ground state.", "The gap in r²SCAN is typically 20 to 30% too narrow, by our tests."], "values": {"r²SCAN_gap_without_the_coupling_eV": 3.45, "r²SCAN_gap_with_the_coupling_eV": 3.45, "valence_top_at": "near k = (0.31, 0, 0)", "conduction_bottom_at": "Γ", "valence_spin_splitting_meV": 0, "valence_spin_splitting_coefficient_α_eV_Å": 0, "conduction_spin_splitting_meV": 0, "conduction_spin_splitting_coefficient_α_eV_Å": 0}, "structure": {"cell": {"a": 4.159, "c": 13.311}, "sites": [["Ba", "4e", 0, 0, 0.3538], ["Sn", "2a", 0, 0, 0], ["O", "4c", 0, 0.5, 0], ["O", "4e", 0, 0, 0.1552]], "relaxed_in": "r²SCAN", "starting_structure": "a measured one from the Crystallography Open Database"}, "ground_state": {"method": "r²SCAN", "program": "dft", "energy_above_hull_meV_per_atom": 0, "magnetic_order": "none"}, "notes_on_the_results": {"notes": ["Without the coupling, neither edge is a threefold level that lies clear of the other bands, so no split-off energy is given."]}, "run_times": {"this_property": ["r²SCAN+SOC single point with band energies (7 atoms, 72 k-points, with a search for the band edges): 33 s on 16 vCPUs (AMD EPYC)."]}}